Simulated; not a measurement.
{"formula": "Mg3Al8", "space_group": "C2/m", "property": "relaxed structure and formation energy", "method": {"name": "r²SCAN", "program": "dft", "known_error": "On alloys and other crystals with few anions or none in our tests, it missed measured formation enthalpies by 0.05 eV per atom and volumes by 1.5% on average. Its competing phases and elements may have used any of our builds. Put on one zero, their energies agreed within 0.13 meV per atom in nine of ten, but about one magnetic run in fifty ended in another state."}, "notes": ["A learned potential took the relaxation's first steps, and DFT finished it. No distortion of lower symmetry was looked for, except any that an order of spins or orbitals brings, so the crystal may be unstable against one.", "The hull is built from a list of measured and predicted phases of these elements, in the same method. Most of those were relaxed by a learned potential and then loosely by DFT, which in a few left the potential's cell as it was.", "The states at the Fermi level are averaged over about 0.1 eV.", "A label such as Mg1 counts that element's sites, in the structure's order.", "The formation energy is relative to hcp Mg and fcc Al.", "Our list of phases has no other structure of this formula, so none was compared."], "values": {"formation_energy_eV_per_atom": 0.025, "energy_above_hull_meV_per_atom": 35, "cohesive_energy_eV_per_atom": 3.05, "band_gap_eV": 0.0, "states_at_fermi_level_per_eV_per_atom": 0.37, "unenhanced_sommerfeld_coefficient_mJ_per_K2_per_mol_of_atoms": 0.88, "density_g_per_cm3": 2.49, "volume_Å3_per_atom": 17.5, "magnetic_order": "none", "dimensions_of_bonding": 3, "is_polar": false, "nearest_neighbours_Å": {"Al–Al": 2.87, "Mg–Al": 2.88}, "neighbours": {"Mg1": "12 Al (4 at 2.89, 6 at 2.91 and 2 at 2.93 Å) [cuboctahedron]", "Mg2": "11 Al at 2.88 to 2.95 Å and 1 Mg at 2.99 Å [cuboctahedron]", "Al1": "8 Al (2 at 2.88, 5 at 2.92 and 1 at 2.93 Å) and 4 Mg (1 at 2.90, 2 at 2.91 and 1 at 2.93 Å) [cuboctahedron]", "Al2": "8 Al at 2.87 to 2.93 Å and 4 Mg at 2.91 Å [cuboctahedron]", "Al3": "7 Al at 2.88 to 2.99 Å and 5 Mg (1 at 2.91, 2 at 2.94 and 2 at 2.95 Å) [cuboctahedron]", "Al4": "4 Mg (2 at 2.88 and 2 at 2.89 Å) and 8 Al at 2.90 to 2.93 Å [cuboctahedron]"}, "lowest_mixture_of_other_formulas": [{"formula": "MgAl2", "space_group": "P6_3/mmc", "share_of_atoms": 0.818, "formation_energy_eV_per_atom": -0.012, "structure_is_from": "the Materials Project"}, {"formula": "Al", "share_of_atoms": 0.182}], "energy_above_that_mixture_meV_per_atom": 35}, "structure": {"cell": {"a": 9.272, "b": 4.102, "c": 10.466, "beta": 104.72}, "sites": [["Mg", "2a", 0, 0, 0], ["Mg", "4i", 0.0905, 0, 0.6402], ["Al", "4i", 0.1825, 0, 0.2731], ["Al", "4i", 0.2734, 0, 0.9114], ["Al", "4i", 0.3603, 0, 0.5465], ["Al", "4i", 0.4555, 0, 0.1809]], "relaxed_in": "r²SCAN", "before_relaxation": {"source": "a calculated one from the Alexandria database", "space_group": "C2/m", "cell": {"a": 9.175, "b": 4.162, "c": 10.739, "beta": 105.17}, "sites": [["Mg", "2a", 0, 0, 0], ["Mg", "4i", 0.0901, 0, 0.6397], ["Al", "4i", 0.1829, 0, 0.2708], ["Al", "4i", 0.2727, 0, 0.9109], ["Al", "4i", 0.359, 0, 0.5461], ["Al", "4i", 0.4557, 0, 0.1814]]}}, "notes_on_the_results": {"notes": ["The relaxed crystal is itself among the listed phases, one from Alexandria.", "No moments survive from a start with parallel spins."]}, "run_times": {"relaxation_and_ground_state": ["The learned potential PET-MAD, first guess at the structure, which DFT may not use (11 atoms): 12 s on 4 vCPUs (AMD EPYC).", "r²SCAN single point, 2 runs (11 atoms): 8 s (180 k-points, light settings) and 9 s (48 k-points, spin-polarised) on 4 vCPUs (AMD EPYC).", "r²SCAN single point, 2 runs (11 atoms): 7 s (540 k-points) and 7 s (180 k-points, spin-polarised, light settings) on 16 vCPUs (AMD EPYC).", "r²SCAN relaxation, 2 runs (11 atoms, 5 steps): 7 s (200 k-points) and 16 s (540 k-points) on 16 vCPUs (AMD EPYC).", "r²SCAN single point with band energies (11 atoms, 288 k-points, bands at 318 k-points): 9 s on 16 vCPUs (AMD EPYC).", "Together these used 14 vCPU-minutes."]}}